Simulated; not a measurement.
{"formula": "AgMg(CO3)2", "space_group": "P-1", "property": "altermagnetism and spin splitting", "method": {"name": "r²SCAN", "program": "dft", "known_error": "Its classing of a given order agreed with a second analysis for all 137 antiferromagnets in our tests, so it is as sure as the calculated order and structure."}, "notes": ["The remaining notes are on the crystal's structure and ground state.", "r²SCAN can choose the wrong magnetic order, or give one to a crystal that really has none."], "caution": "The crystal's structure or ground state is in some doubt; see the notes after the results.", "values": {"is_altermagnet": false, "largest_spin_moment_within_a_sphere_μB": 0.48}, "structure": {"cell": {"a": 4.727, "b": 4.796, "c": 5.708, "alpha": 88.63, "beta": 67.77, "gamma": 61.79}, "sites": [["Ag", "1a", 0, 0, 0], ["Mg", "1g", 0, 0.5, 0.5], ["C", "2i", 0.4693, 0.7799, 0.2659], ["O", "2i", 0.2317, 0.0572, 0.2528], ["O", "2i", 0.2439, 0.2466, 0.7366], ["O", "2i", 0.427, 0.5388, 0.2792]], "relaxed_in": "r²SCAN", "starting_structure": "a calculated one from the Alexandria database"}, "ground_state": {"method": "r²SCAN", "program": "dft", "energy_above_hull_meV_per_atom": 7, "magnetic_order": "antiferromagnetic"}, "notes_on_the_results": {"notes": ["In the calculated order, spins are parallel out to 4.73 Å, and opposed in all of the Ag–Ag pairs at 4.80 Å and in all at 4.89 Å. The real crystal's pattern can be another.", "It isn't an altermagnet, since a translation takes one spin's atoms to the other's, which makes the two spins' bands the same at every k-point. None of the orders that were searched is one.", "The remaining notes are on the crystal's structure and ground state.", "The crystal's relaxation began in space group R-3 with 10 atoms in the primitive cell, and didn't keep that symmetry.", "Without a U, the gap in r²SCAN of a compound with moments on an open d shell can be several times too narrow."]}}